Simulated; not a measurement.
{"formula": "CaNi2Sn2", "space_group": "I4/mmm", "property": "plasma frequency and Fermi velocity", "method": {"name": "r²SCAN", "program": "The DFT code and BoltzTraP2 26.3.1", "known_error": "In our tests on 28 metals, its plasma frequencies missed the measured ones by 13% in the median and were mostly too high, most of all in the magnets Fe and FeSn, at 1.7 and 2.6 times the measured."}, "notes": ["BoltzTraP2 interpolated the bands from 180 irreducible k-points. The sums over the Fermi surface are at 300 K, without spin–orbit coupling. The plasma frequency is Drude's, unscreened. All electrons are taken to have one mean free path λ, which isn't calculated. Correlations that make electrons heavier are left out."], "values": {"plasma_frequency_eV": 5.17, "rms_fermi_velocity_1e5_m_per_s": 5.85, "resistivity_times_mean_free_path_1e-16_ohm_m2": 11.1, "lowest_plasma_frequency_eV": 5.09, "highest_plasma_frequency_eV": 5.2, "resistivity_times_mean_free_path_along_best_axis_1e-16_ohm_m2": 10.4, "resistivity_times_mean_free_path_along_worst_axis_1e-16_ohm_m2": 12.7}, "structure": {"cell": {"a": 4.356, "c": 10.7}, "sites": [["Ca", "2a", 0, 0, 0], ["Ni", "4d", 0, 0.5, 0.25], ["Sn", "4e", 0, 0, 0.3638]], "relaxed_in": "r²SCAN", "starting_structure": "a calculated one from the Open Quantum Materials Database"}, "ground_state": {"method": "r²SCAN", "program": "dft", "energy_above_hull_meV_per_atom": 54, "magnetic_order": "none"}, "notes_on_the_results": {"notes": ["The plasma frequency is 5.20 eV in the ab plane and 5.09 along c, with a root mean square of 5.17. On their own k-mesh, these sums have 0.61 states per eV and atom at the Fermi level.", "The resistivity times λ is 10.4 × 10⁻¹⁶ Ω m² in the ab plane and 12.7 along c, with a harmonic mean of 11.1.", "The remaining notes are on the crystal's structure and ground state.", "Another structure of this formula, one from Alexandria in space group C2/m, lies 31 meV per atom below the crystal."]}, "run_times": {"this_property": ["r²SCAN single point with band energies, 3 runs (5 atoms, 512 k-points): from 15 s (bands at 89 k-points) to 29 s (bands at 320 k-points) on 4 vCPUs (Intel Xeon), summing to 61 s.", "BoltzTraP2, band interpolation and Boltzmann transport, 2 runs (5 atoms, 4 bands): 7 s (89 irreducible k-points) and 7 s (180 irreducible k-points) on 4 vCPUs (Intel Xeon).", "Together these used 5.0 vCPU-minutes."]}}